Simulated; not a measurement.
{"formula": "ScMg6Ag", "space_group": "P-6m2", "property": "Bader charges", "method": {"name": "r²SCAN, with Bader's analysis of the density", "program": "our DFT code", "known_error": "In our tests on over 100 crystals, our DFT code's and VASP's mean charges of an element differed by 0.01 e in the median, and by about 0.3 e at most, in perchlorates, where our DFT code's match a calculation with all the electrons."}, "notes": ["Sites are numbered by element in the order of the structure's list, and are given only where an element's atoms differ by 0.05 e or more.", "A Bader charge is not an oxidation state: in a salt it's usually smaller, and in an alloy it also counts how the atoms share the space.", "Our own script averages the atoms' charges, and gives any maximum of the density on a bond between two like atoms of a non-metal or metalloid to those atoms.", "Electrons between the atoms, as in an electride, count as an atom's unless the density has a maximum there."], "structure": {"cell": {"a": 6.348, "c": 4.987}, "sites": [["Sc", "1a", 0, 0, 0], ["Mg", "3j", 0.499, 0.501, 0], ["Mg", "3k", 0.8336, 0.1664, 0.5], ["Ag", "1d", "1/3", "2/3", 0.5]], "relaxed_in": "r²SCAN", "starting_structure": "a calculated one from the Open Quantum Materials Database"}, "values": {"mean_charges_e": {"Sc": -3.15, "Mg": 1.02, "Ag": -2.05}, "charges_of_unlike_sites_e": {"Mg1": 1.09, "Mg2": 0.94}, "mean_basin_volumes_Å3": {"Sc": 55.2, "Mg": 11.8, "Ag": 39.9}, "electrons_outside_the_atoms_per_formula_unit": 0.9}, "ground_state": {"method": "r²SCAN", "program": "our DFT code", "energy_above_hull_meV_per_atom": 84, "magnetic_order": "none"}, "notes_on_the_results": {"notes": ["The density has maxima away from the nuclei, whose 0.90 electrons per formula unit belong to no atom.", "The basins leave out 5% of the cell, where the density is under 0.001 electrons per bohr³ or belongs to no atom."]}, "run_times": {"this_property": ["Our DFT code, r²SCAN single point with Bader charges (8 atoms, 640 k-points): 52 s on 4 vCPUs (Intel Xeon)."]}}